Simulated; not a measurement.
{"formula": "SnSe2", "space_group": "I-42d", "property": "piezoelectric response", "method": {"name": "r²SCAN+rVV10, from the Berry phases and stresses of strained cells, the Born charges and the vibrations at Γ, at 0 K, with the response to a field in r²SCAN", "program": "dft", "known_error": "In our tests of r²SCAN on three crystals like wurtzite, d₃₃ was 2 to 20% from the measured one, and a soft crystal's coefficients, or those whose electrons' and atoms' parts largely cancel, can be much further off."}, "notes": ["The coefficients are the independent ones of one domain, in Voigt's notation, with x along a and y in the plane of a and b. e is for a held strain, and d for a free crystal. Both change sign in the inverted crystal.", "The values leave out spin–orbit coupling.", "The remaining notes are on the crystal's structure and ground state.", "The gap in r²SCAN+rVV10 is typically 20 to 30% too narrow, by our tests."], "caution": "Some of these results are doubtful; see the notes after them.", "structure": {"cell": {"a": 5.818, "c": 10.801}, "sites": [["Sn", "4a", 0, 0, 0], ["Se", "8d", 0.2739, 0.25, 0.125]], "relaxed_in": "r²SCAN+rVV10", "starting_structure": "a calculated one from the Alexandria database"}, "values": {"largest_longitudinal_e_C_per_m2": 0.07, "largest_longitudinal_d_pC_per_N": 3.1, "largest_shear_d_pC_per_N": 15.9, "size_of_hydrostatic_d_pC_per_N": 0.0, "largest_longitudinal_g_mV_m_per_N": 30.9, "largest_thickness_coupling_k2_percent": 0.1, "largest_shear_thickness_coupling_k2_percent": 0.8, "largest_clamped_film_e31f_C_per_m2": 0.19, "largest_harvesting_figure_GPa": 0.33, "e_C_per_m2": {"e14": 0.0, "e36": 0.18}, "d_pC_per_N": {"d14": 0.0, "d36": 15.9}, "elastic_constants_GPa": {"C11": 29.3, "C12": 6.1, "C13": 21.5, "C33": 38.2, "C44": 20.6, "C66": 11.5}}, "ground_state": {"method": "r²SCAN+rVV10", "program": "dft", "energy_above_hull_meV_per_atom": 67, "magnetic_order": "none"}, "notes_on_the_results": {"notes": ["The longitudinal e is largest in size along (x, y, z) = (0.58, 0.58, 0.58), at +0.07 C/m². Of that, −0.39 comes from the electrons with the atoms held, and +0.46 from the atoms' shifts, to which the vibration at 226 cm⁻¹ (58% Se and 42% Sn, by kinetic energy) gives +0.35.", "A plate's most nearly longitudinal thickness vibration has a coupling k² of up to 0.1%, with the plate's normal along (x, y, z) = (0.56, 0.56, 0.61). Along it, the static permittivity with the cell held is 11.2, and the stiffness against stretching is 46 GPa. A shear thickness vibration's k² is up to 0.8%, with the normal along (x, y, z) = (0.50, 0.50, 0.70). Its motion is along (x, y, z) = (−0.52, −0.52, 0.67), with an e of 0.07 C/m² in size and a stiffness at zero field of 6.0 GPa. The static permittivity along that normal is 11.3.", "In a film that its substrate holds in the plane, the transverse coefficient e₃₁,f, which is the charge on its faces for a stretch in the plane, is up to 0.19 C/m² in size, with the film's normal along (x, y, z) = (0.22, 0.22, 0.95). With that normal, e₃₁,f is +0.19 C/m² for a stretch along (x, y, z) = (0.67, 0.67, −0.30), against −0.16 for one across that. Of the +0.19, −0.45 comes from the electrons with the atoms held, and +0.64 from the atoms' shifts, to which the vibration at 217 cm⁻¹ (68% Se and 32% Sn, by kinetic energy) gives +0.80. The harvesting figure e₃₁,f²/ε is up to 0.33 GPa, with the normal along (x, y, z) = (0.23, 0.23, 0.95), where the film's relative permittivity is 11.9.", "In size, the largest longitudinal d is 3.1 pC/N, along (x, y, z) = (0.58, 0.58, 0.58). The largest voltage coefficient g of a plate with electrodes on its faces, which is d over the free crystal's permittivity, both along its normal, is 30.9 mV m/N, along (x, y, z) = (0.59, 0.59, 0.56). The largest shear coefficient of any cut is 15.9 pC/N in size, with the field along c, and the shear in the plane normal to the field. The crystal isn't polar, so an equal pressure on all sides gives no polarisation.", "The electrons' and the atoms' parts largely cancel, so e and the figures that follow from it are rough.", "The remaining notes are on the crystal's structure and ground state.", "The crystal lies 67 meV per atom above another structure of this formula, a measured one (COD 1548807) in space group P-3m1."]}, "run_times": {"this_property": ["r²SCAN+rVV10 finite-difference Γ-point phonons with their ground state (6 atoms, 147 k-points): 69 s on 16 vCPUs (Intel Xeon).", "r²SCAN DFPT permittivity and Born charges with their ground state (6 atoms, 147 k-points, further k-points of its own for the field's response): 20 s on 16 vCPUs (AMD EPYC).", "r²SCAN+rVV10 single point with Berry-phase polarisation, 5 runs (6 atoms, 6×6×6 k-mesh): 13 to 58 s each on 4 vCPUs, summing to 2.3 min.", "Together these used 33 vCPU-minutes."]}}